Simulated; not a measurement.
{"formula": "CdMn3Br8", "space_group": "R-3m", "property": "lattice thermal conductivity", "of": {"temperature_K": 300}, "method": {"name": "the phonons' Boltzmann equation with three-phonon, four-phonon and isotope scattering but none by spins, and wave-like tunnelling between branches, on forces from r²SCAN+U+rVV10", "program": "The DFT code, phono3py 4.13 and FourPhonon 1.3, with our own scripts for the force constants", "known_error": "In our test of r²SCAN+rVV10 near 300 K on 14 crystals of layers or chains, and none of molecules, it was typically a factor of 1.4 from the measured value, and mostly too high. None of those was a metal or a magnet, or held hydrogen."}, "notes": ["The crystal is taken as perfectly ordered, and any mixing of its elements on one kind of site, as in a solid solution, would usually lower the conductivity, and greatly if their masses differ widely.", "The conductivity is a mean over directions, for the perfect lattice as it is at 0 K, whether or not that survives to this temperature.", "The force constants were fitted to the forces in 46 randomly displaced supercells, with Born charges found by perturbation theory with PBEsol+U, on the crystal as relaxed in that, with a U of 3.9 eV on Mn.", "Across weak bonds the value is the least sure: in three layered crystals, other random supercells moved it by 11 to 24%, and the ratio of the best direction to the worst by up to 37%.", "The forces are those of the antiferromagnetic state that was calculated, at 0 K. Heat that the spins carry is left out, and so is their scattering of phonons. That scattering would lower the lattice's part, above all where the spins are disordered. In our test at 300 K, MnF₂, MnO and MnTe, and NiO and Fe₂O₃ with a U, came out at 0.7 to 1.4 times their measured conductivities, but Cr₂O₃ at 3.4 times.", "The strongest bonds set the cubic forces' share, which says little of a loosely held atom.", "The carriers' medians are weighted by the heat that each mode carries, and that of the free path needn't be the product of the other two. These medians follow whichever modes still carry the heat, so more scattering can raise them.", "The carriers' speed along a direction is only its part that way, and the figures that name no direction are of the mean.", "Branches are counted from the lowest at each wavevector.", "The phonons' mesh has 729 wavevectors, and a listed mode's share of the heat is that of all its equivalent wavevectors together. The modes nearest Γ also stand for the longer waves that the mesh misses, so their shares, and those of the lowest frequencies, depend on the mesh.", "Tunnelling between branches is in the conductivity, and is left out of the shares of the heat and of the medians.", "An element's sites are numbered in the order in which the structure lists them.", "The heat capacity and the diffusivity too are the vibrations' alone.", "Wavevectors q are in the reciprocal axes of the conventional cell.", "The remaining notes are on the crystal's structure and ground state.", "In our tests on five chlorides and bromides, the gap in r²SCAN with a U was up to 1.5 eV too narrow.", "r²SCAN+U+rVV10 can choose the wrong magnetic order, or give one to a crystal that really has none."], "values": {"conductivity_W_per_m_K": 1.9, "conductivity_by_axis_W_per_m_K": {"a": 2.5, "b": 2.5, "c": 0.67}, "isotopically_pure_conductivity_W_per_m_K": 1.9, "conductivity_in_100_nm_grains_W_per_m_K": 1.5, "conductivity_by_axis_within_one_100_nm_grain_W_per_m_K": {"a": 2.0, "b": 2.0, "c": 0.47}, "frequency_below_which_heat_is_carried_in_100_nm_grains_cm-1": {"50%": 39, "90%": 92}, "percent_of_heat_by_the_lowest_three_branches_in_100_nm_grains": 60, "lattice_thermal_diffusivity_mm2_per_s": 1.3, "isochoric_heat_capacity_MJ_per_m3_K": 1.46, "heat_carriers": {"median_free_path_nm": 21, "median_speed_km_per_s": 1.8, "median_lifetime_ps": 11, "percent_of_heat_capacity_that_carries_half_the_heat": 1.7}, "heat_carriers_along_the_best_direction": {"median_speed_km_per_s": 1.5, "median_lifetime_ps": 9.6, "percent_of_heat_capacity_that_carries_half_the_heat": 1.2}, "heat_carriers_along_the_worst_direction": {"median_speed_km_per_s": 1.1, "median_lifetime_ps": 25, "percent_of_heat_capacity_that_carries_half_the_heat": 0.25}, "frequency_below_which_heat_is_carried_cm-1": {"50%": 33, "90%": 78}, "percent_of_heat_by_frequency_cm-1": {"0 to 20": 22, "20 to 40": 40, "40 to 60": 17, "60 to 80": 12, "80 to 100": 2, "100 to 120": 2, "over 120": 4}, "percent_of_heat_by_branch": {"1": 18, "2": 25, "3": 24, "4": 7, "5": 3, "6": 2, "7 to 36": 20}, "modes_that_carry_the_most_heat": [{"branch": 3, "at": "q = (1/9, 0, 0)", "equivalent_wavevectors": 6, "frequency_cm-1": 19, "speed_km_per_s": 3.5, "lifetime_ps": 40, "percent_of_heat": 4.9}, {"branch": 3, "at": "q = (1/9, 0, 1/3)", "equivalent_wavevectors": 6, "frequency_cm-1": 22, "speed_km_per_s": 3.1, "lifetime_ps": 33, "percent_of_heat": 3.1}, {"branch": 2, "at": "q = (1/9, 0, 0)", "equivalent_wavevectors": 6, "frequency_cm-1": 11, "speed_km_per_s": 2.0, "lifetime_ps": 67, "percent_of_heat": 2.7}, {"branch": 3, "at": "q = (0, 1/9, 1/3)", "equivalent_wavevectors": 6, "frequency_cm-1": 21, "speed_km_per_s": 3.0, "lifetime_ps": 30, "percent_of_heat": 2.6}, {"branch": 3, "at": "q = (1/9, 1/9, 1/3)", "equivalent_wavevectors": 12, "frequency_cm-1": 34, "speed_km_per_s": 3.1, "lifetime_ps": 15, "percent_of_heat": 2.2}, {"branch": 2, "at": "q = (0, 1/9, 1/3)", "equivalent_wavevectors": 6, "frequency_cm-1": 14, "speed_km_per_s": 1.8, "lifetime_ps": 47, "percent_of_heat": 1.6}, {"branch": 2, "at": "q = (1/9, 1/9, 1/3)", "equivalent_wavevectors": 12, "frequency_cm-1": 20, "speed_km_per_s": 2.0, "lifetime_ps": 24, "percent_of_heat": 1.4}, {"branch": 3, "at": "q = (1/9, 1/9, 0)", "equivalent_wavevectors": 6, "frequency_cm-1": 33, "speed_km_per_s": 3.3, "lifetime_ps": 15, "percent_of_heat": 1.3}], "heat_capacity_weighted_anharmonic_linewidth_percent_of_frequency": 3.9, "cubic_forces_at_classical_thermal_displacements_percent_of_harmonic": 23, "four_phonon_percent_of_heat_carrying_phonons_scattering": 8, "tunnelling_percent_of_conductivity": 10}, "structure": {"cell": {"a": 7.788, "c": 18.819}, "sites": [["Cd", "3a", 0, 0, 0], ["Mn", "9e", 0.5, 0, 0], ["Br", "6c", 0, 0, 0.253], ["Br", "18h", 0.1628, 0.8372, 0.5851]], "relaxed_in": "r²SCAN+U+rVV10 (U = 1.7 eV on Mn)", "starting_structure": "a calculated one from the Alexandria database"}, "ground_state": {"method": "r²SCAN+U+rVV10", "program": "dft", "energy_above_hull_meV_per_atom": 3, "magnetic_order": "antiferromagnetic"}, "notes_on_the_results": {"notes": ["The conductivity would be 9% higher without four-phonon scattering, and 2% lower in the relaxation-time approximation.", "Our own correction for the longest sound waves, which phono3py's mesh samples poorly, gives 8% of the conductivity.", "The grains' walls are taken to scatter every phonon. The conductivity in grains includes 0.19 W/(m K) of tunnelling, which was calculated again with the walls' scattering added to the modes' widths. The values by axis within one grain include tunnelling.", "Tunnelling isn't calculated again for the mean values without four-phonon scattering and with one isotope of each element, but is held at 0.19 W/(m K).", "By the fitted force constants, the lowest optical mode at Γ is 49 cm⁻¹, with 52% of its kinetic energy on Cd, 36% on Br (26% on Br2 and 10% on Br1) and 12% on Mn; and the lowest mode of the waves that double the cell, at q = (0, 0, 3/2), is 20 cm⁻¹, moving the atoms mostly perpendicular to c, with 68% of its kinetic energy on Br (51% on Br2 and 17% on Br1), 19% on Mn and 13% on Cd. Under 40 cm⁻¹ the fit can be off by tens of cm⁻¹, and can hide a weak instability. A mode can be low because its atoms are heavy, so these shares needn't show which atom is held most loosely.", "A separate calculation of its harmonic spectrum, by frozen waves, found no imaginary mode at its own wavevectors."]}, "run_times": {"this_property": ["Drawing of randomly displaced supercells: 2 s on 4 vCPUs (Intel Xeon).", "r²SCAN+U+rVV10 single point, 50 runs (spin-polarised): from 15 s (72 atoms, 1 k-point) to 1.7 min (120 atoms, 4 k-points) on 16 vCPUs (Intel Xeon), summing to 34 min.", "PBEsol+U single point (24 atoms, 25 k-points, spin-polarised): 25 s on 4 vCPUs (Intel Xeon).", "PBEsol+U relaxation, 2 runs (24 atoms, spin-polarised): 6 s (64 k-points, 2 steps) and 13 s (25 k-points, 7 steps) on 16 vCPUs.", "PBEsol+U single point with band energies, 2 runs (24 atoms, 64 k-points, spin-polarised): 11 s (bands at 3 k-points) and 22 s (bands at 26 k-points) on 16 vCPUs (Intel Xeon).", "PBEsol+U DFPT permittivity and Born charges with their ground state (24 atoms, 25 k-points, further k-points of its own for the field's response, spin-polarised): 1.8 min on 16 vCPUs (Intel Xeon).", "phono3py and FourPhonon, phonon Boltzmann transport with three-phonon scattering and randomly sampled four-phonon processes, after a fit of force constants to given forces (12 atoms, 729 three-phonon q-points): 4.6 min on 16 vCPUs (Intel Xeon).", "Together these used 11 vCPU-hours."]}}